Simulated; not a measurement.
{"formula": "C11H18INO6", "space_group": "P2_1", "property": "electric field gradients and quadrupole couplings", "method": {"name": "r²SCAN+rVV10", "program": "dft", "known_error": "In our tests on 74 crystals, 83 quadrupole couplings of various elements lay typically 10% from the measured ones, and within 25% four times in five, though small ones can be far off."}, "notes": ["The gradients are for atoms at rest. Vzz is the tensor's principal value of largest size. A coupling is the size of eQVzz/h, for the isotope's tabulated quadrupole moment Q (Stone, IAEA, INDC(NDS)-0833, 2021). A site's number counts its element's sites in the structure's order.", "Spin–orbit coupling is left out, which can move the gradients at and beside I. In our tests it moved some heavy elements' by next to nothing, and Bi's in Bi₂Se₃ by over half.", "Our tests had no ²H, and no ¹⁴N in a molecule. Where water or a CH₃, NH₃ or NH₄ group turns, a measured coupling is an average, and can be far smaller.", "The remaining notes are on the crystal's structure and ground state.", "In a crystal of molecules, the gap in r²SCAN+rVV10 was typically 35 to 45% narrower than by G₀W₀ in our tests."], "caution": "Some of these results are doubtful; see the notes after them.", "structure": {"cell": {"a": 7.244, "b": 9.461, "c": 10.317, "beta": 100.55}, "sites": [["C", "2a", 0.0312, 0.0067, 0.1332], ["C", "2a", 0.0328, 0.5688, 0.2255], ["C", "2a", 0.0629, 0.5, 0.1005], ["C", "2a", 0.0984, 0.5275, 0.6609], ["C", "2a", 0.105, 0.5901, 0.7978], ["C", "2a", 0.1523, 0.3098, 0.5605], ["C", "2a", 0.2215, 0.9628, 0.355], ["C", "2a", 0.2276, 0.0179, 0.2156], ["C", "2a", 0.3619, 0.7023, 0.9469], ["C", "2a", 0.41, 0.9861, 0.441], ["C", "2a", 0.4504, 0.1851, 0.9654], ["H", "2a", 0.0554, 0.9989, 0.7273], ["H", "2a", 0.0127, 0.3964, 0.8805], ["H", "2a", 0.0367, 0.1708, 0.7919], ["H", "2a", 0.0069, 0.2817, 0.5198], ["H", "2a", 0.0575, 0.6998, 0.7873], ["H", "2a", 0.1681, 0.579, 0.2916], ["H", "2a", 0.1892, 0.8494, 0.3466], ["H", "2a", 0.1846, 0.5889, 0.6039], ["H", "2a", 0.2328, 0.2136, 0.5859], ["H", "2a", 0.209, 0.3691, 0.4853], ["H", "2a", 0.268, 0.1304, 0.2216], ["H", "2a", 0.3149, 0.8984, 0.0777], ["H", "2a", 0.3464, 0.249, 1.0035], ["H", "2a", 0.3787, 0.5063, 0.8689], ["H", "2a", 0.4418, 0.0984, 0.4535], ["H", "2a", 0.4035, 0.0758, 0.957], ["H", "2a", 0.4601, 0.2259, 0.8679], ["H", "2a", 0.5183, 0.9323, 0.3997], ["O", "2a", 0.0348, 0.0672, 0.0062], ["O", "2a", 0.0849, 0.0352, 0.4131], ["O", "2a", 0.1603, 0.3974, 0.0948], ["O", "2a", 0.1648, 0.3886, 0.6794], ["O", "2a", 0.2714, 0.8148, 0.9427], ["O", "2a", 0.3635, 0.9374, 0.1674], ["N", "2a", 0.2936, 0.5909, 0.8728], ["I", "2a", 0.4252, 0.9038, 0.6383]], "relaxed_in": "r²SCAN+rVV10", "starting_structure": "a measured one from the Crystallography Open Database"}, "values": {"sites": {"C1": {"Vzz_1e21_V_per_m2": 4.22, "asymmetry": 0.26}, "C2": {"Vzz_1e21_V_per_m2": 0.99, "asymmetry": 0.37}, "C3": {"Vzz_1e21_V_per_m2": -3.81, "asymmetry": 0.88}, "C4": {"Vzz_1e21_V_per_m2": -3.39, "asymmetry": 0.9}, "C5": {"Vzz_1e21_V_per_m2": 2.59, "asymmetry": 0.56}, "C6": {"Vzz_1e21_V_per_m2": 4.26, "asymmetry": 0.08}, "C7": {"Vzz_1e21_V_per_m2": 3.46, "asymmetry": 0.2}, "C8": {"Vzz_1e21_V_per_m2": 2.94, "asymmetry": 0.25}, "C9": {"Vzz_1e21_V_per_m2": 3.97, "asymmetry": 0.5}, "C10": {"Vzz_1e21_V_per_m2": 3.9, "asymmetry": 0.24}, "C11": {"Vzz_1e21_V_per_m2": 1.18, "asymmetry": 0.2}, "H1": {"Vzz_1e21_V_per_m2": 2.74, "asymmetry": 0.02, "isotope": "2H", "quadrupole_coupling_size_MHz": 0.19, "highest_NQR_line_MHz": 0.143}, "H2": {"Vzz_1e21_V_per_m2": 2.6, "asymmetry": 0.05, "isotope": "2H", "quadrupole_coupling_size_MHz": 0.18, "highest_NQR_line_MHz": 0.137}, "H3": {"Vzz_1e21_V_per_m2": 2.8, "asymmetry": 0.03, "isotope": "2H", "quadrupole_coupling_size_MHz": 0.193, "highest_NQR_line_MHz": 0.147}, "H4": {"Vzz_1e21_V_per_m2": 2.73, "asymmetry": 0.09, "isotope": "2H", "quadrupole_coupling_size_MHz": 0.188, "highest_NQR_line_MHz": 0.146}, "H5": {"Vzz_1e21_V_per_m2": 2.59, "asymmetry": 0.04, "isotope": "2H", "quadrupole_coupling_size_MHz": 0.179, "highest_NQR_line_MHz": 0.136}, "H6": {"Vzz_1e21_V_per_m2": 2.81, "asymmetry": 0.03, "isotope": "2H", "quadrupole_coupling_size_MHz": 0.194, "highest_NQR_line_MHz": 0.147}, "H7": {"Vzz_1e21_V_per_m2": 2.59, "asymmetry": 0.04, "isotope": "2H", "quadrupole_coupling_size_MHz": 0.179, "highest_NQR_line_MHz": 0.136}, "H8": {"Vzz_1e21_V_per_m2": 2.53, "asymmetry": 0.04, "isotope": "2H", "quadrupole_coupling_size_MHz": 0.175, "highest_NQR_line_MHz": 0.133}, "H9": {"Vzz_1e21_V_per_m2": 2.79, "asymmetry": 0.08, "isotope": "2H", "quadrupole_coupling_size_MHz": 0.193, "highest_NQR_line_MHz": 0.148}, "H10": {"Vzz_1e21_V_per_m2": 2.66, "asymmetry": 0.09, "isotope": "2H", "quadrupole_coupling_size_MHz": 0.184, "highest_NQR_line_MHz": 0.142}, "H11": {"Vzz_1e21_V_per_m2": 2.49, "asymmetry": 0.05, "isotope": "2H", "quadrupole_coupling_size_MHz": 0.172, "highest_NQR_line_MHz": 0.131}, "H12": {"Vzz_1e21_V_per_m2": 2.67, "asymmetry": 0.2, "isotope": "2H", "quadrupole_coupling_size_MHz": 0.185, "highest_NQR_line_MHz": 0.148}, "H13": {"Vzz_1e21_V_per_m2": 2.65, "asymmetry": 0.03, "isotope": "2H", "quadrupole_coupling_size_MHz": 0.183, "highest_NQR_line_MHz": 0.139}, "H14": {"Vzz_1e21_V_per_m2": 3.34, "asymmetry": 0.2, "isotope": "2H", "quadrupole_coupling_size_MHz": 0.231, "highest_NQR_line_MHz": 0.184}, "H15": {"Vzz_1e21_V_per_m2": 2.74, "asymmetry": 0.04, "isotope": "2H", "quadrupole_coupling_size_MHz": 0.189, "highest_NQR_line_MHz": 0.144}, "H16": {"Vzz_1e21_V_per_m2": 2.8, "asymmetry": 0.05, "isotope": "2H", "quadrupole_coupling_size_MHz": 0.193, "highest_NQR_line_MHz": 0.148}, "H17": {"Vzz_1e21_V_per_m2": 2.76, "asymmetry": 0.04, "isotope": "2H", "quadrupole_coupling_size_MHz": 0.191, "highest_NQR_line_MHz": 0.145}, "H18": {"Vzz_1e21_V_per_m2": 2.79, "asymmetry": 0.02, "isotope": "2H", "quadrupole_coupling_size_MHz": 0.193, "highest_NQR_line_MHz": 0.145}, "O1": {"Vzz_1e21_V_per_m2": 15.8, "asymmetry": 0.35, "isotope": "17O", "quadrupole_coupling_size_MHz": 9.77, "highest_NQR_line_MHz": 2.86}, "O2": {"Vzz_1e21_V_per_m2": 17.6, "asymmetry": 0.95, "isotope": "17O", "quadrupole_coupling_size_MHz": 10.9, "highest_NQR_line_MHz": 2.91}, "O3": {"Vzz_1e21_V_per_m2": -14.4, "asymmetry": 0.02, "isotope": "17O", "quadrupole_coupling_size_MHz": 8.9, "highest_NQR_line_MHz": 2.67}, "O4": {"Vzz_1e21_V_per_m2": 17.7, "asymmetry": 0.96, "isotope": "17O", "quadrupole_coupling_size_MHz": 11.0, "highest_NQR_line_MHz": 2.92}, "O5": {"Vzz_1e21_V_per_m2": -13.5, "asymmetry": 0.51, "isotope": "17O", "quadrupole_coupling_size_MHz": 8.33, "highest_NQR_line_MHz": 2.39}, "O6": {"Vzz_1e21_V_per_m2": 16.4, "asymmetry": 0.85, "isotope": "17O", "quadrupole_coupling_size_MHz": 10.2, "highest_NQR_line_MHz": 2.76}, "N": {"Vzz_1e21_V_per_m2": -7.62, "asymmetry": 0.32, "isotope": "14N", "quadrupole_coupling_size_MHz": 3.77, "highest_NQR_line_MHz": 3.13}, "I": {"Vzz_1e21_V_per_m2": 105, "asymmetry": 0.06, "Vzz_axis": "towards a neighbouring C", "isotope": "127I", "quadrupole_coupling_size_MHz": 1745, "highest_NQR_line_MHz": 523}}}, "ground_state": {"method": "r²SCAN+rVV10", "program": "dft", "energy_above_hull_meV_per_atom": 214, "magnetic_order": "none"}, "notes_on_the_results": {"notes": ["Among the atoms of I, Vzz lies along 2 different directions.", "By Löwdin's projections, I's p orbital along the axis of Vzz holds 1.13 electrons, and the two across it 1.96 each on average. These counts move charge from anions to cations, so they compare only between sites with like neighbours, and to about 0.03 electron. In our tests such counts followed large changes of a gradient, but not always those of about 10%.", "Where the asymmetry is near 1, Vzz's sign and axis say little.", "The remaining notes are on the crystal's structure and ground state.", "Its volume ends 8% smaller and its cell's a ends 6% shorter than in the measured structure from which it began. The calculation leaves out thermal and zero-point expansion."]}, "run_times": {"this_property": ["r²SCAN+rVV10 single point with electric field gradients (74 atoms, 60 k-points): 42 s on 16 vCPUs (Intel Xeon).", "r²SCAN+rVV10 single point (74 atoms, 60 k-points): 67 s on 16 vCPUs (Intel Xeon).", "Together these used 29 vCPU-minutes."]}}